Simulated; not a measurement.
{"formula": "Bi2O3", "space_group": "P2_1/c", "property": "band gap", "method": {"name": "HSE06, without phonons or spin–orbit coupling, but for the values that name the coupling", "program": "dft", "known_error": "In our tests on 56 compounds of Tl, Pb or Bi, HSE06 without spin–orbit coupling missed the measured gap by 0.5 eV on average, and was usually too wide."}, "notes": ["HSE06's band edges were sought on its k-mesh, at points where the ground state's bands lie at or near their edges, and where its own levels pointed to a narrower gap. So a place that symmetry doesn't fix is usually taken from those bands, and is only rough.", "The change that spin–orbit coupling makes to the gap is from HSE06 made self-consistent with it.", "In our tests on 16 gaps under 4 eV, HSE06 with the coupling was 0.2 eV narrower than measured on average, and it can be 1 eV narrower in an ionic crystal.", "Coordinates of k are in the reciprocal axes of the conventional cell."], "values": {"band_gap_eV": 3.37, "gap_type": "indirect", "valence_top_at": "near k = (0.14, 0, −0.52)", "conduction_bottom_at": "Γ", "least_direct_gap_eV": 3.59, "least_direct_gap_at": "near k = (0.26, 0, 0.28)", "band_gap_with_spin_orbit_eV": 3.08, "least_direct_gap_with_spin_orbit_eV": 3.24}, "measured": ["The measured optical gap is 2.79 eV, at an unstated temperature, by diffuse reflectance, on a powder of microrods, taken here to be of the form with space group P2_1/c (Ma et al., Materials, 2024).", "A measured optical gap includes the effect of vibrations, which usually narrow it, by as much as 1 eV in the widest gaps. The exciton's binding lowers it too, and only some calculations include that. It can lie above a calculated one where the gap is indirect or forbidden, or where it is read from a Tauc plot, which depends on the kind of transition that is assumed.", "Measured: band gap 2.8 eV (α, monoclinic).", "Measured on Bi2O3 (β, tetragonal, P-421c): band gap 2.58 eV.", "Measured: band gap 2.8 eV (approximate)."], "structure": {"cell": {"a": 5.87, "b": 8.222, "c": 7.514, "beta": 112.94}, "sites": [["Bi", "4e", 0.0239, 0.1821, 0.3623], ["Bi", "4e", 0.4589, 0.5419, 0.723], ["O", "4e", 0.232, 0.5288, 0.9911], ["O", "4e", 0.2652, 0.5478, 0.3731], ["O", "4e", 0.277, 0.1963, 0.2084]], "relaxed_in": "r²SCAN", "starting_structure": "a measured one from the Crystallography Open Database"}, "ground_state": {"method": "r²SCAN", "program": "dft", "energy_above_hull_meV_per_atom": 0, "band_gap_eV": 2.76, "band_gap_with_spin_orbit_eV": 2.48, "magnetic_order": "none"}, "run_times": {"this_property": ["HSE06 single point with band energies, 2 runs (20 atoms): 67 s (12 k-points, bands at 3 k-points) and 4.2 min (36 k-points, bands at 4 k-points) on 16 vCPUs.", "HSE06+SOC single point with band energies (20 atoms, 12 k-points, bands at 3 k-points): 5.4 min on 32 vCPUs (AMD EPYC).", "Together these used 4.3 vCPU-hours."]}}